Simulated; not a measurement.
{"what": "The least recoil energy that knocks O off a surface, as in sputtering and in the ion step of plasma atomic layer etching", "surface": "bare Cu(111), then modified (added O: 12 in the cell, or 18.2 per nm²)", "kick": "It's given to the O atom, along the outward normal.", "series": "Other records change the material, its ending, the modifier, its coverage, the kicked atoms or the angle.", "method": "Born–Oppenheimer molecular dynamics in plane-wave PAW DFT, with r²SCAN in VASP, a cutoff of 400 eV and no dipole correction. It has a shifted 2×2 mesh, Gaussian smearing of 0.2 eV, whose free energy it follows, and the PAW files Cu and O.", "search": "The kicked atoms are given one common velocity, and the rest start still, at 0 K. Velocity Verlet moves them on VASP's forces, with no thermostat and a time step that keeps each move under about 0.1 Å. As bonds stretch, the electrons are solved again from spin-polarised starts, and a lower state is taken. A trial near the threshold then goes back to about where that state became the lower. The energy that it still gains is added to the outward motion of the kicked atoms and their ligands. A trial ends once the leading atom has turned back, or has come clear, with whatever it carries, by 2.5 Å more than the covalent radii's sum and at least 4 Å, or by 0.8 Å less once it's over the whole slab and pulled by under 0.2 eV/Å. One that does neither in 1.6 ps or 700 steps, or that nears the slab's next image, counts as not leaving. One that is clear counts as leaving if it has energy to spare. That is its kinetic energy along the normal, less the binding that remains and the numerical drift of the total energy, of which a hot molecule, or one with atoms that weren't kicked, is charged only its rise's share. The binding comes from the slab and the fragment calculated apart, each neutral and as it stands. Kicks are tried until one that takes it off and one that doesn't lie within 6%. That assumes that a stronger kick never does less, which can fail where the atom runs into others or can take them with it. Where that seemed likely, a weaker kick was tried too.", "limits": "This is one site and one direction, and counts only the first flight. What leaves is taken to be neutral, and the electrons stay in their lowest state that was found. Their total spin is free to change, which a real flight may be too quick for, and would then cost more. There are no vibrations, which would spread the threshold, and no spin–orbit coupling, which would lower it for a heavy open-shell atom. It isn't the ion energy at which sputtering begins, since an ion passes on only part of its energy, and that has to be turned outwards.", "check_against_measurements": "Three thresholds in r²SCAN were checked against electron-beam damage. A threshold's largest part is the energy to free an atom, which was checked by 24 elements' cohesive energies, without zero-point or spin–orbit terms. In r²SCAN those are a mean of 0.36 eV (6%) off, and the differences between elements 0.51 eV (25%), of which 94% have the right sign. The three thresholds meet the marks that were set beforehand, but those differences miss theirs, of 20%, so a comparison between elemental solids is rough. Its bonds to other elements weren't checked.", "slab": "Cu₆₀O₁₂, over 66 Å². The slab was cut from the bulk crystal, with 5 atomic layers. The lowest 2 are held at the bulk's places. The modified layer is the lowest, in r²SCAN+rVV10 in our DFT code, of those that learned potentials proposed after 18,353 trial structures. A plasma leaves a layer that is less ordered, and often thicker. Its lattice is r²SCAN+rVV10's, from our DFT code. Its free atoms were relaxed in r²SCAN in VASP, to a largest force of 0.04 eV/Å.", "threshold_in_r²SCAN": {"eV": 6.94, "between_eV": [6.751, 7.122], "found": "as the middle of those two kicks, to within 2.7%", "the_O_leaves_just_above_it_as": "O", "ratio_to_the_frozen_removal_energy": 1.03}, "the_kicked_atoms": {"about": "In r²SCAN, before the kick. Bonds are judged by distance, up to 1.25 times the covalent radii's sum, but none is counted between a compound's cations, and only one for an H on a non-metal. Bader's charges scatter by about 0.1 e between like atoms.", "kicked_mass_Da": 16.0, "depth_of_the_O_under_the_highest_atom_Å": 0.0, "bonds_to_the_rest_Å": {"O–Cu": [1.81, 1.82, 1.83]}, "Bader_charges_e": {"the_kicked_O": -1.06, "mean_of_the_atoms_that_hold_it": {"Cu": 0.69}}, "the_slab's_moment_μB": 3.13}, "trials_in_r²SCAN": [{"kick_eV": 6.751, "outcome": "the O turned back", "after_fs": 165, "steps_calculated": 65, "highest_rise_Å": 2.92, "gained_by_changes_of_spin_state_eV": 0.34, "drift_of_the_total_energy_%_of_the_kick": -2.2}, {"kick_eV": 7.122, "outcome": "O leaves", "after_fs": 67, "steps_calculated": 57, "highest_rise_Å": 2.94, "binding_that_remains_eV": 0.34, "spare_eV": 0.16, "drift_of_the_total_energy_%_of_the_kick": -1.8}, {"kick_eV": 9.758, "outcome": "O leaves", "after_fs": 42, "steps_calculated": 51, "highest_rise_Å": 3.12, "kinetic_energy_along_the_normal_eV": 3.04, "binding_that_remains_eV": 0.31, "spare_eV": 2.76, "drift_of_the_total_energy_%_of_the_kick": -1.7}], "least_energy_of_a_particle_that_could_give_the_kick": {"about": "By the kinematics of one elastic head-on collision, from the r²SCAN threshold. They hold only for one direct hit from behind the atom, as by an electron that has crossed a thin foil, and aren't thresholds for a plasma's ions.", "an_ion_eV": {"He": 10.8, "Ne": 7.03, "Ar": 8.49, "Kr": 12.9, "Xe": 17.9}, "an_electron_keV": 48.3}, "tests_of_the_method": {"The frozen removal energy in r²SCAN on a shifted 4×4 mesh": {"eV": 6.76, "difference_eV": 0.01, "difference_%": 0.1}}, "structure": {"about": "In Å, with atoms counted from 0.", "cell": [[8.721, 0.0, 0.0], [-4.36, 7.553, 0.0], [0.0, 0.0, 26.0]], "symbols": ["Cu", "Cu", "Cu", "Cu", "Cu", "Cu", "Cu", "Cu", "Cu", "Cu", "Cu", "Cu", "Cu", "Cu", "Cu", "Cu", "Cu", "Cu", "Cu", "Cu", "Cu", "Cu", "Cu", "Cu", "Cu", "Cu", "Cu", "Cu", "Cu", "Cu", "Cu", "Cu", "Cu", "Cu", "Cu", "O", "O", "Cu", "Cu", "Cu", "Cu", "Cu", "Cu", "Cu", "Cu", "Cu", "Cu", "Cu", "Cu", "Cu", "Cu", "Cu", "Cu", "Cu", "Cu", "Cu", "Cu", "Cu", "Cu", "Cu", "Cu", "Cu", "O", "O", "O", "O", "O", "O", "O", "O", "O", "O"], "positions": [[-1.454, 2.518, 2.0], [-1.454, 5.035, 2.0], [-3.634, 6.294, 2.0], [0.727, 1.259, 2.0], [0.727, 3.776, 2.0], [2.907, 0.0, 2.0], [2.907, 2.518, 2.0], [2.907, 5.035, 2.0], [0.727, 6.294, 2.0], [5.087, 1.259, 2.0], [5.087, 3.776, 2.0], [7.267, 0.0, 2.0], [-0.727, 1.259, 4.056], [-0.727, 3.776, 4.056], [-2.907, 5.035, 4.056], [1.454, 0.0, 4.056], [1.454, 2.518, 4.056], [-0.727, 6.294, 4.056], [3.634, 1.259, 4.056], [3.634, 3.776, 4.056], [1.454, 5.035, 4.056], [5.814, 0.0, 4.056], [5.814, 2.518, 4.056], [3.634, 6.294, 4.056], [-2.162, 6.284, 6.15], [2.175, 1.232, 6.147], [-0.019, 5.002, 6.117], [4.348, -0.001, 6.109], [4.359, 2.516, 6.08], [2.168, 3.768, 6.108], [2.189, 6.284, 6.112], [-1.484, 4.955, 8.213], [2.849, 0.029, 8.38], [2.939, 5.021, 8.169], [5.159, 0.773, 13.164], [5.053, -0.808, 14.082], [2.434, 0.673, 10.472], [0.006, -0.018, 6.09], [-0.011, 2.512, 6.118], [-2.2, 3.771, 6.136], [6.542, 1.256, 6.105], [4.365, 5.016, 6.109], [-3.645, 6.275, 8.087], [0.717, 1.246, 8.136], [-1.481, 2.536, 8.156], [0.763, 3.771, 8.188], [0.81, 6.279, 8.079], [5.1, 1.245, 8.115], [2.887, 2.534, 8.115], [7.24, -0.016, 8.146], [4.814, 4.198, 9.605], [-4.007, 4.057, 12.22], [3.725, -1.652, 13.194], [1.414, 2.148, 10.361], [-0.732, 4.355, 11.153], [-2.166, 6.592, 11.289], [2.271, 4.574, 10.995], [0.826, 6.911, 10.543], [6.435, -1.588, 13.187], [3.866, 1.611, 11.197], [3.701, 6.876, 10.774], [6.694, 1.867, 10.77], [3.494, 5.441, 12.124], [3.841, -1.337, 9.455], [4.307, 2.428, 9.373], [3.732, 8.504, 9.654], [0.789, 3.842, 10.18], [5.338, 2.325, 12.147], [6.789, 3.545, 9.794], [5.179, 6.0, 9.971], [2.348, -2.501, 12.342], [6.547, 0.124, 11.555]], "held_atoms": [0, 1, 2, 3, 4, 5, 6, 7, 8, 9, 10, 11, 12, 13, 14, 15, 16, 17, 18, 19, 20, 21, 22, 23], "kicked_atoms": [35], "direction_of_the_kick": [0, 0, 1], "moves_of_over_0.2_Å_by_the_end_of_the_trial_at_7.122_eV": {"Cu 34": [-0.02, -0.3, 0.13], "O 35": [0.06, -0.05, 2.94], "Cu 52": [0.24, 0.15, 0.15], "Cu 58": [-0.25, 0.14, 0.14], "O 70": [0.17, 0.11, 0.13]}}, "run_times": ["r²SCAN relaxation in VASP (72 atoms): 3,771 s on 32 vCPUs (AMD EPYC).", "single point in VASP (r²SCAN), 6 runs (71 to 72 atoms): 704 to 5,968 s each on 32 vCPUs (AMD EPYC, Intel Xeon).", "single points of a free atom or molecule in VASP, in several spin states (r²SCAN) (1 atoms): 37 s on 16 vCPUs (AMD EPYC).", "a leg of a r²SCAN trajectory in VASP, 15 runs (72 atoms): 2,887 to 12,274 s each on 32 vCPUs (AMD EPYC, Intel Xeon).", "single points in VASP (r²SCAN, r²SCAN+rVV10, PBEsol, RPBE), 2 runs (71 to 72 atoms): 1,147 to 1,795 s each on 32 vCPUs (AMD EPYC, Intel Xeon).", "single points of a free atom or molecule in VASP, in several spin states (r²SCAN, r²SCAN+rVV10, PBEsol, RPBE) (1 atoms): 45 s on 16 vCPUs (AMD EPYC).", "r²SCAN single point in VASP, with Bader's charges by critic2 (72 atoms): 1,141 s on 32 vCPUs (AMD EPYC)."]}